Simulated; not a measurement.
{"formula": "SrAg2SiSeS3", "space_group": "P1", "property": "band gap", "method": {"name": "HSE06, without phonons or spin–orbit coupling, but for the values that name the coupling", "program": "dft", "known_error": "In our tests on 80 compounds of Cu or Ag, HSE06 missed the measured gap by 0.35 eV on average, and was usually too narrow."}, "notes": ["Coordinates of k are in the reciprocal axes of the conventional cell."], "values": {"band_gap_eV": 1.53, "gap_type": "indirect", "valence_top_at": "zone-boundary point k = (0.5, −0.5, 0.5)", "conduction_bottom_at": "Γ", "least_direct_gap_eV": 1.97, "least_direct_gap_at": "zone-boundary point k = (0.5, −0.5, 0.5)", "band_gap_with_spin_orbit_eV": 1.53}, "structure": {"cell": {"a": 6.167, "b": 6.19, "c": 6.189, "alpha": 111.87, "beta": 102.84, "gamma": 112.93}, "sites": [["Ag", "1a", 0, 0, 0], ["Ag", "1a", 0.4114, -0.0004, 0.3831], ["Sr", "1a", 0.2029, 0.5058, 0.6864], ["Si", "1a", 0.688, 0.4887, 0.1705], ["Se", "1a", 0.0402, 0.8768, 0.5289], ["S", "1a", 0.352, 0.493, 0.2], ["S", "1a", 0.6769, 0.1353, 0.1571], ["S", "1a", 0.7204, 0.4972, 0.838]], "relaxed_in": "r²SCAN", "starting_structure": "a calculated one from the Open Quantum Materials Database"}, "ground_state": {"method": "r²SCAN", "program": "dft", "energy_above_hull_meV_per_atom": 16, "band_gap_eV": 1.0, "magnetic_order": "none"}, "notes_on_the_results": {"notes": ["Spin–orbit coupling doesn't change the gap in r²SCAN on this structure, and so is taken not to change HSE06's."]}, "run_times": {"this_property": ["HSE06 single point with band energies (8 atoms, 100 k-points, bands at 1 k-point): 44 s on 16 vCPUs (AMD EPYC).", "r²SCAN+SOC single point with band energies (8 atoms, 4×4×4 k-mesh, with a search for the band edges over many further k-points): 34 s on 16 vCPUs (AMD EPYC).", "Together these used 21 vCPU-minutes.", "Of these, the runs added for a study of the band edges with spin–orbit coupling (methods run: r²SCAN+SOC) used 9.1 vCPU-minutes.", "A calculation may also rest on runs that weren't added for it."]}}